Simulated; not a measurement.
{"title": "A matched pair for the selective deposition of Ru: Ru(acac)₃, with SiMe₃(NMe₂) as the inhibitor, on Cu(111) and on SiOCH", "precursor": "Ru(acac)₃ [tris(acetylacetonato)ruthenium]", "inhibitor": "SiMe₃(NMe₂) [(dimethylamino)trimethylsilane]", "co-reactant": "H₂ [hydrogen]", "series": ["Selective deposition: each precursor, after SiMe₃(NMe₂) [(dimethylamino)trimethylsilane], on two surfaces. The first is bare Cu(111), and the second is methylated amorphous SiO₂ (a model of SiOCH), with 2.8 Si–CH₃ and 1.4 OH per nm²", "Selective deposition: Ru(acac)₃ [tris(acetylacetonato)ruthenium], after each inhibitor, on two surfaces. The first is bare Cu(111), and the second is methylated amorphous SiO₂ (a model of SiOCH), with 2.8 Si–CH₃ and 1.4 OH per nm²"], "method": "Plane-wave PAW DFT, on periodic slabs. Learned potentials quenched any glass and proposed the poses and paths, and r²SCAN+rVV10 refined the lowest, so it gives the structures, bond lengths and charges. The other functionals' energies are single points on those structures, with hybrids only where the slab has a gap. A lower pose or path may exist, and only a few sorts of first reaction were searched. On a layer those were up to three sorts at what is left of the surface, and one attack on the inhibitor.", "known_errors": "Such calculations failed our test of whether they predict a measured selectivity. A kinetic rule, which we fixed beforehand, turned their energies into a call of growth on one surface, on the other, or with no selectivity. It was right for 22 of 50 published cases (44%), where always saying “no selectivity” is right for 25. Of the 25 selective cases it got 6 and had 3 backwards, and it called 9 of the other 25 selective. Where all the functionals agreed it was right for 19 of 38. On 24 further cases it got 11, as does that same guess. This tests the slabs, the energies and that rule together, and says nothing of any one energy's accuracy. The simpler comparisons of rates that are given here weren't tested themselves, and neither they nor the methods' agreement should be read as a forecast of whether or where a film grows. Each surface is one small, ideal patch, which is taken to stay as it is. A rate is that of the most reactive site that was found, however scarce, so a face with few such sites can seem as reactive as one with many. Steps, grain boundaries, dirt, later reactions, the precursor's decomposition in the gas and the growth of nuclei are left out, so a ratio of first steps' rates isn't a film's selectivity. This method's transition states missed our check against measurements: r²SCAN+rVV10 put 18 of 19, mostly of small molecules on silicon and metals, lower against the gas than experiments do, and was off by 0.38 eV on average (76% of their mean size, or 3.7 decades in a rate at 250 °C), and rev-vdW-DF2 by 0.30 eV (59%). A second check judged r²SCAN+rVV10's mean errors by pass marks that we fixed beforehand. Its measurements are mostly of small molecules, and its desorptions mostly of weakly bound ones, near 200 K. The 55 free-energy barriers to desorption from metals were 22% off, mostly too high, which passes, but is no better than guessing one value for all (rev-vdW-DF2 was 30% off, mostly too low, and misses). Without Au and Ag r²SCAN+rVV10's error is 32%, which would miss. The 31 on bare oxides and graphite were 18% off, which passes (rev-vdW-DF2 was 29% off, and misses). The 20 prefactors of desorption were 1.5 decades off, mostly too high, which only just passes, but is no better than guessing one value for all. The 16 free-energy barriers to a first reaction on metals were 26% off, mostly too low, which misses (rev-vdW-DF2 was 26% off, mostly too low, and misses). The 14 free-energy barriers to a layer's decomposition on metals were 51% off, mostly too high, which misses, and is no better than guessing one value for all (rev-vdW-DF2 was 50% off, and misses). The worst was four times too high, in a perfect layer that left its fragments no free site, and 3 more layers gave no value. The 10 chances that a precursor reacts at a collision were 4.2 decades off, too high in 8, which misses, and is no better than guessing one value for all (rev-vdW-DF2 was 4.0 decades off, too high in 8, and misses). About half of those references are our estimates from the dose that saturates a face, whereas the calculation is for its best site. The 12 chances that H₂ or CH₄ reacts at a collision with a metal were 1.6 decades off, too high in 12, which passes (rev-vdW-DF2 was 1.0 decades off, too high in 10, and passes). The 43 full layers' densities were 27% off, which misses. On metals the outcome was right for 42 of 43 molecules that react on heating, and 18 of 27 that leave whole, which misses. Another 5 of its slowest cases hadn't ended. No rate was checked for a precursor of Mo, Ru or Hf, on a native oxide, or for any precursor on a layer. The SiOCH slab may not be in its lowest form. ", "definitions": "Energies are electronic ones, in eV, with no zero-point term. A binding energy, a top and a reaction energy count from the surface and the molecule apart, and are negative where they lie lower. A reaction's top is its highest saddle, or what stands in for one, and its products may lie higher still. Its barrier is that top above the whole molecule's bound state, as it's given. No barrier was searched between that state and the gas or a path's start, so the desorption barrier is taken as the binding's size. A reaction's values are those of the site where its path was followed, and its product may lie lower at another. A table of the fastest reaction's rates takes each method's own fastest at each temperature. But on a layer each reaction's way in from the gas was followed too, and gives the top where it's the harder step. A layer's loss counts from the intact layer, with any co-reactant apart. It's that of one of the better-held molecules, so a weaker one may go sooner, and the last ones later. A method that has no value for it is given r²SCAN+rVV10's in the fates. Those and the uptakes are a freshly dosed layer's, before any co-reactant. A star marks what is bound to the surface, and ·H a molecule or ligand that has taken up a hydrogen.", "rates": {"about": "Rates are by transition-state theory, from each named method's energies on r²SCAN+rVV10's structures, with a value for each temperature. The spread is the range of the methods' logarithms. rev-vdW-DF2 and optB88-vdW are close kin, so their agreement shows little. Gases are ideal, with their translation, rigid rotation, symmetry number and spin. Calculated vibrations are r²SCAN+rVV10's harmonic ones, of the whole molecule and of the surface's light atoms that it engages. A small imaginary one counts as real, and any under 50 cm⁻¹ is raised to that. Estimated vibrations come from a rule of ours, which turns a gas's rigid motions into soft vibrations and is fitted to calculated ones, so their prefactors are only typical ones. On 919 calculated states, most of them outside that fit, it misses the free energy's thermal part by 12% on average (about 13-fold in a rate at 280 °C), and by far more with bulky ligands, so it's shifted to match a like calculated state where there is one. For a bulky precursor that is bonded or reacting on an insulator's layer, that shift instead comes from fits of ours to how tightly its structure is held, made on about 4,000 calculated states. With each face left out in turn, they miss those states' thermal part by 5% on average (about threefold in a rate at 250 °C). They're less sure in the most crowded states, and at a top that is no saddle. Every site is taken to cover 0.2 nm², to match the calculated one, to ignore its neighbours and to trap each molecule that strikes it while it's empty. Desorption follows from that by detailed balance. “At once” marks a constant over kT/h, about 10¹³ s⁻¹, where this theory fails and no spread is given. A reaction's rate is how fast an unreacted site is converted for good, if that were its only reaction. A product can fall back until its by-product leaves, or until a further step uses it up, which is assumed to take a second. Only the time that a site spends unreacted is counted, so a rate can exceed that step's. A layer's group that leaves as a molecule counts as lost only once it's in the gas. An H atom that splits off an arriving molecule on a metal is assumed not to return. The rate includes the wait for a molecule, so it can't exceed the collisions, and methods that all reach that limit may still differ on the barrier. Tunnelling, other conformers and a weakly bound molecule's free gliding are left out, so the spread isn't the whole error. These are single steps on an ideal face, and not rates of growth.", "celsius": [150, 250, 350], "pressures_Pa": {"precursor": 10, "inhibitor": 100, "co-reactant": 100}}, "surfaces": {"Cu(111)": {"is": "bare Cu(111)", "work_function_eV": {"r²SCAN+rVV10": 4.94}}, "SiOCH": {"is": "methylated amorphous SiO₂ (a model of SiOCH), with 2.8 Si–CH₃ and 1.4 OH per nm²", "note": "This is one patch of 1.5 nm² of one glass, whose sites differ from each other and from other patches'. It has strained small rings, and hollows about 5 Å deep. Its methyls are all on top, where a real low-k film also has them inside, and often pores.", "slab's_band_edges_from_the_vacuum_eV": {"r²SCAN+rVV10": {"highest_filled": -7.73, "lowest_empty": -1.43}, "HSE06-D3(BJ)": {"highest_filled": -8.57, "lowest_empty": -1.24}}}}, "precursor_on_the_clean_surfaces": {"Cu(111)": {"cell": "1.48 nm², 108 atoms before the gas, 3×3 k-points and 540 eV", "doubts": ["Some of these results are doubtful; see the notes after them."], "whole_molecule": {"held_by": "2 bonds between its O and the face's Cu and 2 bonds between its C and the face's Cu", "shortest_distances_Å": {"its O to the face's Cu": 2.13, "its C to the face's Cu": 2.32}, "its_most_stretched_bond": "Ru–O, by 4%", "bader_charge_of_the_bound_molecule_e": -0.54, "binding_energy_eV": {"r²SCAN+rVV10": -1.18, "rev-vdW-DF2": -0.52, "optB88-vdW": -0.76, "spread": "0.66 eV (56%)"}, "vibrations": "calculated", "desorption": {"log10_prefactor_per_second_at_250_C": 21.0, "log10_rate_constant_per_second": {"r²SCAN+rVV10": [7.1, 9.8, 11.6], "rev-vdW-DF2": ["at once", "at once", "at once"], "optB88-vdW": [12.1, "at once", "at once"]}}}, "fastest_reaction_by_r²SCAN+rVV10_at_250_C": {"equation": "Ru(acac)₃ → C₁₅H₂₀O₆Ru* + H*, by C–H scission", "doubts": ["Some of these results are doubtful; see the notes after them."], "sort": "scission of one of its C–H bonds", "lengths_at_its_top_Å": {"C–H, parting": 1.59}, "bader_charge_of_the_gas's_atoms_at_its_end_e": -0.84, "barrier_eV": {"r²SCAN+rVV10": 0.74, "rev-vdW-DF2": 0.82, "optB88-vdW": 0.93, "spread": "0.19 eV (26%)"}, "top_eV": {"r²SCAN+rVV10": -0.44, "rev-vdW-DF2": 0.3, "optB88-vdW": 0.17, "spread": "0.74 eV (168%)"}, "reaction_energy_eV": {"r²SCAN+rVV10": -1.27, "rev-vdW-DF2": -0.46, "optB88-vdW": -0.66, "spread": "0.81 eV (64%)"}, "vibrations": "calculated", "log10_prefactor_per_second_at_250_C": 12.9, "notes_on_the_results": {"doubts": ["By r²SCAN+rVV10 at 250 °C its H could return within a second, so its rate holds only if that H is carried off."]}}, "log10_rate_of_the_fastest_reaction_per_site_per_second": {"r²SCAN+rVV10": [3.9, 1.4, 0.5], "rev-vdW-DF2": [-5.7, -5.7, -5.5], "optB88-vdW": [-1.9, -4.4, -4.4], "spread": [9.6, 7.1, 6.0]}, "other_reactions": [{"equation": "Ru(acac)₃ → Ru(acac)₂* + acac*", "r²SCAN+rVV10": {"reaction_energy_eV": -1.62}, "notes_on_the_results": {"doubts": ["At 250 °C its product mostly falls back."]}}], "notes_on_the_results": {"doubts": ["The lowest pose, at -2.17 eV in r²SCAN+rVV10, has one of the molecule's own bonds open. It isn't taken as the bound molecule, as a reaction's path opens such a bond on its way. That can be easy, and a molecule that settles in that pose is held more firmly, and may face higher barriers, than is given."]}}, "SiOCH": "It isn't given here."}, "inhibitor_on_the_clean_surfaces": {"Cu(111)": {"cell": "0.88 nm², 64 atoms before the gas, 4×4 k-points and 510 eV", "whole_molecule": {"held_by": "no bond or hydrogen bond, going by distances", "shortest_distances_Å": {"its N to the face's Cu": 2.36}, "its_most_stretched_bond": "Si–N, by 4%", "bader_charge_of_the_bound_molecule_e": 0.0, "binding_energy_eV": {"r²SCAN+rVV10": -0.93, "rev-vdW-DF2": -0.66, "optB88-vdW": -0.81, "spread": "0.27 eV (29%)"}, "vibrations": "calculated", "desorption": {"log10_prefactor_per_second_at_250_C": 18.0, "log10_rate_constant_per_second": {"r²SCAN+rVV10": [7.8, 9.7, 11.0], "rev-vdW-DF2": [11.0, 12.4, "at once"], "optB88-vdW": [9.2, 10.9, 12.0], "spread": [3.2, 2.7, null]}}}, "fastest_reaction_by_r²SCAN+rVV10_at_250_C": {"equation": "SiMe₃(NMe₂) → C₅H₁₄NSi* + H*, by C–H scission", "doubts": ["Some of these results are doubtful; see the notes after them."], "sort": "scission of one of its C–H bonds", "lengths_at_its_top_Å": {"C–H, parting": 2.1}, "bader_charge_of_the_gas's_atoms_at_its_end_e": -0.26, "barrier_eV": {"r²SCAN+rVV10": 0.96, "rev-vdW-DF2": 0.87, "optB88-vdW": 0.94, "spread": "0.09 eV (9%)"}, "top_eV": {"r²SCAN+rVV10": 0.03, "rev-vdW-DF2": 0.21, "optB88-vdW": 0.13, "spread": "0.18 eV"}, "reaction_energy_eV": {"r²SCAN+rVV10": -0.37, "rev-vdW-DF2": -0.09, "optB88-vdW": -0.17, "spread": "0.28 eV (76%)"}, "vibrations": "calculated", "log10_prefactor_per_second_at_250_C": 13.2, "notes_on_the_results": {"doubts": ["By r²SCAN+rVV10 at 250 °C its H could return within a second, so its rate holds only if that H is carried off."]}}, "log10_rate_of_the_fastest_reaction_per_site_per_second": {"r²SCAN+rVV10": [0.8, 0.7, 0.7], "rev-vdW-DF2": [-1.3, -1.0, -0.8], "optB88-vdW": [-0.3, -0.2, -0.1], "spread": [2.1, 1.7, 1.5]}, "other_reactions": [{"equation": "SiMe₃(NMe₂) → SiMe₃* + NMe₂*", "r²SCAN+rVV10": {"reaction_energy_eV": -0.45}}]}, "SiOCH": {"cell": "1.45 nm², 109 atoms before the gas, 1×1 k-points and 540 eV", "whole_molecule": {"held_by": "1 hydrogen bond between its N and the face's H", "shortest_distances_Å": {"its N to the face's H": 1.68}, "bader_charge_of_the_bound_molecule_e": 0.08, "binding_energy_eV": {"r²SCAN+rVV10": -0.84, "rev-vdW-DF2": -0.79, "optB88-vdW": -0.98, "HSE06-D3(BJ)": -0.88, "ωB97M-V": -0.82, "spread": "0.19 eV (23%)"}, "vibrations": "calculated", "desorption": {"log10_prefactor_per_second_at_250_C": 18.2, "log10_rate_constant_per_second": {"r²SCAN+rVV10": [9.3, 11.0, 12.2], "rev-vdW-DF2": [9.9, 11.5, 12.6], "optB88-vdW": [7.6, 9.7, 11.0], "HSE06-D3(BJ)": [8.8, 10.6, 11.8], "ωB97M-V": [9.5, 11.2, 12.3], "spread": [2.3, 1.8, 1.6]}}}, "fastest_reaction_by_r²SCAN+rVV10_at_250_C": {"equation": "O–H* + SiMe₃(NMe₂) → O–SiMe₃* + HNMe₂", "sort": "exchange of its NMe₂ with the face's O–H", "lengths_at_its_top_Å": {"O–H, parting": 1.65, "H–N, forming": 1.05, "Si–O, forming": 2.31}, "barrier_eV": {"r²SCAN+rVV10": 0.56, "rev-vdW-DF2": 0.52, "optB88-vdW": 0.49, "HSE06-D3(BJ)": 0.58, "ωB97M-V": 0.5, "spread": "0.09 eV (16%)"}, "top_eV": {"r²SCAN+rVV10": -0.28, "rev-vdW-DF2": -0.27, "optB88-vdW": -0.49, "HSE06-D3(BJ)": -0.3, "ωB97M-V": -0.32, "spread": "0.22 eV (79%)"}, "reaction_energy_with_the_by_product_in_the_gas_eV": {"r²SCAN+rVV10": -1.0, "rev-vdW-DF2": -0.93, "optB88-vdW": -1.06, "HSE06-D3(BJ)": -1.07, "ωB97M-V": -1.02, "spread": "0.14 eV (14%)"}, "desorption_barrier_of_the_by_product_eV": {"r²SCAN+rVV10": 0.41, "rev-vdW-DF2": 0.4, "optB88-vdW": 0.57, "HSE06-D3(BJ)": 0.46, "ωB97M-V": 0.45, "spread": "0.17 eV (41%)"}, "vibrations": "calculated", "log10_prefactor_per_second_at_250_C": 11.9}, "log10_rate_of_the_fastest_reaction_per_site_per_second": {"r²SCAN+rVV10": [0.6, 0.3, 0.0], "rev-vdW-DF2": [0.5, 0.2, 0.0], "optB88-vdW": [3.0, 2.2, 1.7], "HSE06-D3(BJ)": [0.8, 0.4, 0.2], "ωB97M-V": [1.1, 0.6, 0.4], "spread": [2.5, 2.0, 1.7]}}}, "inhibitor_layers": {"Cu(111)": {"form": "a layer of SiC₅H₁₄N from SiMe₃(NMe₂), held by C–Cu bonds (SiMe₃(NMe₂) → SiC₅H₁₄N* + ½ H₂)", "height_Å": 6.2, "bonds_to_the_face": {"C–Cu": {"for_each_molecule": 1.5, "mean_Å": 2.17}, "N–Cu": {"for_each_molecule": 0.2, "mean_Å": 2.19}}, "share_of_the_face_hidden_from_above": 0.98, "widest_opening_from_above_Å": 0.5, "widest_opening_with_one_missing_Å": 5.2, "energy_of_adding_the_first_eV": {"r²SCAN+rVV10": -0.1, "rev-vdW-DF2": 0.21, "optB88-vdW": 0.15, "spread": "0.31 eV (310%)"}, "notes_on_the_results": {"doubts": ["By r²SCAN+rVV10 this form wouldn't be taken up in 100 s at 100 Pa and then stay for a second, between 100 and 300 °C, so the layer may not form.", "At 200 °C, with the inhibitor at 100 Pa and what it gives off at 0.1 Pa, this layer's free energy is about 2.2 eV a cell above that of the clean face, by r²SCAN+rVV10 and a lone molecule's thermal terms. So it would fill only with more of the inhibitor, or less of that gas."]}}, "SiOCH": {"form": "a layer of SiC₃H₉ from SiMe₃(NMe₂), held by Si–O bonds, in place of some of the face's H (SiMe₃(NMe₂) + H* → SiC₃H₉* + C₂H₇N)", "doubts": ["Some of these results are doubtful; see the notes after them."], "molecules_in_the_cell": 1, "molecules_per_nm2": 0.7, "height_Å": 3.1, "bonds_to_the_face": {"Si–O": {"for_each_molecule": 1.0, "mean_Å": 1.65}}, "share_of_the_face_hidden_from_above": 0.2, "widest_opening_from_above_Å": 10.4, "face's_protons_left_in_the_cell": {"O–H": 1}, "energy_of_adding_the_first_eV": {"r²SCAN+rVV10": -1.0, "rev-vdW-DF2": -0.94, "optB88-vdW": -1.09, "HSE06-D3(BJ)": -1.1, "ωB97M-V": -1.03, "spread": "0.16 eV (16%)"}, "loss_by_H₂": {"equation": "C₃H₉Si* + H₂ → C₃H₁₀Si + H*", "top_eV": {"r²SCAN+rVV10": 2.55, "rev-vdW-DF2": 2.48, "optB88-vdW": 2.53, "HSE06-D3(BJ)": 2.57, "ωB97M-V": 2.67, "spread": "0.19 eV (7%)"}, "reaction_energy_with_the_by_product_in_the_gas_eV": {"r²SCAN+rVV10": 1.37, "rev-vdW-DF2": 1.31, "optB88-vdW": 1.5, "HSE06-D3(BJ)": 1.38, "ωB97M-V": 1.38, "spread": "0.19 eV (14%)"}, "vibrations": "calculated", "log10_rate_per_molecule_per_second": {"r²SCAN+rVV10": [-27.3, -21.4, -17.4], "rev-vdW-DF2": [-26.5, -20.7, -16.8], "optB88-vdW": [-27.1, -21.2, -17.2], "HSE06-D3(BJ)": [-27.5, -21.5, -17.5], "ωB97M-V": [-28.8, -22.6, -18.4], "spread": [2.3, 1.9, 1.6]}}, "notes_on_the_results": {"doubts": ["The layer that we call full hides 20% of the face, not counting the face's own groups, and has an opening 10.4 Å wide. One more molecule can be added, and only our criterion on its energy stops the layer there."]}}}, "precursor_on_a_full_layer": {"Cu(111)": "It wasn't calculated, since this layer isn't shown to stay at any of these temperatures, by any of the methods.", "SiOCH": {"cell": "1.45 nm², with 121 atoms in the slab and its layer, 1×1 k-points and a cutoff of 540 eV", "doubts": ["Some of these results are doubtful; see the notes after them."], "whole_molecule": {"held_by": "no bond or hydrogen bond, going by distances", "shortest_distances_Å": {"its O to the face's H": 2.59}, "height_of_its_Ru_above_the_undisturbed_layer's_highest_heavy_atom_Å": 0.4, "bader_charge_of_the_bound_molecule_e": 0.0, "binding_energy_eV": {"r²SCAN+rVV10": -1.11, "rev-vdW-DF2": -1.03, "optB88-vdW": -1.53, "HSE06-D3(BJ)": -1.25, "spread": "0.50 eV (45%)"}, "vibrations": "estimated", "desorption": {"log10_prefactor_per_second_at_250_C": 19.3, "log10_rate_constant_per_second": {"r²SCAN+rVV10": [7.3, 9.6, 11.2], "rev-vdW-DF2": [8.3, 10.4, 11.8], "optB88-vdW": [2.4, 5.6, 7.8], "HSE06-D3(BJ)": [5.7, 8.3, 10.1], "spread": [5.9, 4.8, 4.0]}}}, "log10_rate_of_the_fastest_reaction_per_site_per_second": {"r²SCAN+rVV10": [-14.5, -12.3, -11.0], "rev-vdW-DF2": [-15.6, -13.6, -12.2], "optB88-vdW": [-12.4, -8.4, -7.1], "HSE06-D3(BJ)": [-12.8, -11.3, -10.2], "spread": [3.2, 5.2, 5.1]}, "notes_on_the_results": {"doubts": ["The bound precursor comes within 2.6 Å of its periodic image, so its energy includes that contact.", "D3's coefficients for Ru switch near these structures, by a step of about 0.10 eV for each such atom, so HSE06-D3(BJ)'s values are less sure."]}}}, "precursor_on_a_layer_with_one_molecule_missing": {"Cu(111)": "It wasn't calculated, since this layer isn't shown to stay at any of these temperatures, by any of the methods.", "SiOCH": "The cell holds one molecule, so this is the clean surface."}, "comparison": {"about": "These are calculated steps on ideal slabs, and no forecast of whether or where a film grows, even where the methods agree. A rule that we built on such steps called 22 of 50 published cases of selective deposition rightly (44%), where always saying “no selectivity” gets 25. What follows comes from the same states as the rates above. The precursor's uptake is how often an empty site gains it for at least a second. Where the bound molecule stays that long, every collision is assumed to count, less any that a calculated saddle before that state turns back. Otherwise it's the collisions times the chance of its likeliest reaction that leaves its central atom there. It has a range where a product can fall back or carry that atom off, or where the whole molecule, if it ignored its neighbours, would fill most sites but leaves within a second, as the further step that uses that state up takes a second or no time. Where r²SCAN+rVV10 has a by-product leave within that second, its calculated exit is the further step, and gives no range. By our own criterion the inhibitor stays where a lone molecule takes the layer's form within 100 s at 100 Pa, and then can't return to the gas within a second. A form that loses an H to a metal, or an acidic one to a bare metallic nitride's N or a metal's adsorbed O (whose hop to the metal is assumed), stays instead unless it's over 0.2 eV uphill in free energy, with that H adsorbed or gone as H₂ at 0.1 Pa, and always where we lack the H's energy. The layer is then taken to be complete, unless heat removes one of its molecules, or takes one over the top of a scission on a metal (other than a β hydrogen's), within a second, which may only thin it, and the precursor then has no rate. Nor has it where a form that wouldn't last crosses such a top, or loses one of two fragments other than H, sooner than it returns to the gas. Otherwise, where no form stays the surface is taken to be clean, though a few molecules may still break there, and where only another form does, whose layer wasn't calculated, the precursor has no rate. A layer is full by our own cut-off on what a further molecule gains, and a missing molecule's site is as it was before the inhibitor came. Further bonds, cross-links and reactions of a molecule's leftover ligands are left out, and only a few sorts of loss were searched. A form that has given off a by-product is assumed not to return, though on a hydroxylated oxide it might, by taking a neighbouring OH's proton.", "the_inhibitor's_fate": {"Cu(111)": {"r²SCAN+rVV10": ["doesn't stay", "doesn't stay", "doesn't stay"], "rev-vdW-DF2": ["doesn't stay", "doesn't stay", "doesn't stay"], "optB88-vdW": ["doesn't stay", "doesn't stay", "doesn't stay"]}, "SiOCH": {"note": "These leave out its decomposition, which has no calculated rate.", "r²SCAN+rVV10": ["stays", "stays", "stays"], "rev-vdW-DF2": ["stays", "stays", "stays"], "optB88-vdW": ["stays", "stays", "stays"], "HSE06-D3(BJ)": ["stays", "stays", "stays"], "ωB97M-V": ["stays", "stays", "stays"]}}, "at_250_C": {"the inhibitor": "By r²SCAN+rVV10, on Cu(111) the inhibitor doesn't stay, and on SiOCH it stays. On SiOCH one more molecule would still lower the free energy, by about 0.4 eV, so a real layer may be denser, and may block better. On SiOCH the layer that we call full hides only 20% of the face, not counting any groups of the face's own. On SiOCH no rate is given for the layer's loss by heat."}}, "run_times": {"about": "Measured hours of all the calculations that this pair draws on, most of which other records share. A card is a GPU.", "programs": ["dft", "dft", "PET-MAD-S 1.6.0", "dft-python", "simple-dftd3 1.7"], "r²SCAN+rVV10": {"core_hours": 5493.84}, "rev-vdW-DF2": {"core_hours": 212.7}, "optB88-vdW": {"core_hours": 127.59}, "HSE06-D3(BJ)": {"core_hours": 0.3, "card_hours": 0.14}, "ωB97M-V": {"core_hours": 0.68, "card_hours": 0.16}, "searches, and other runs": {"core_hours": 876.17, "card_hours": 0.11}}}